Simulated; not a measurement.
{"formula": "AgHgNiF6", "space_group": "C2/c", "property": "band gap", "method": {"name": "HSE06, without phonons or spin–orbit coupling, but for the values that name the coupling", "program": "dft", "known_error": "In our tests on 44 magnetic insulators of 3d metals, HSE06 missed the measured gap, mostly an edge of absorption, by 0.7 eV on average, and was usually too wide."}, "notes": ["Whether the gap is direct is judged in the zone of the magnetic cell, which is twice as large as the crystal's primitive cell and folds its bands.", "That is with the moments along c, and is only an estimate, since a magnet's band edges may be other states in the two methods.", "The remaining notes are on the crystal's structure and ground state.", "r²SCAN+U can choose the wrong magnetic order, or give one to a crystal that really has none."], "caution": "The crystal's structure or ground state is in some doubt; see the notes after the results.", "structure": {"cell": {"a": 5.383, "b": 10.283, "c": 9.017, "beta": 90.42}, "sites": [["Ag", "4a", 0, 0, 0], ["Hg", "4e", 0, 0.3223, 0.25], ["Ni", "4e", 0, 0.6494, 0.25], ["F", "8f", 0.1559, 0.2057, 0.6369], ["F", "8f", 0.1768, 0.487, 0.6348], ["F", "8f", 0.2036, 0.1445, 0.1161]], "relaxed_in": "r²SCAN+U (U = 2.4 eV on Ni)", "starting_structure": "a calculated one from the Alexandria database"}, "values": {"band_gap_eV": 2.25, "gap_type": "indirect", "least_direct_gap_eV": 2.29, "band_gap_with_spin_orbit_eV": 2.23, "sizes_of_the_largest_moments_within_atomic_spheres_μB": {"Ni": 1.73, "Ag": 0.61}}, "ground_state": {"method": "r²SCAN+U", "program": "dft", "energy_above_hull_meV_per_atom": 55, "band_gap_eV": 0.95, "band_gap_with_spin_orbit_eV": 0.93, "magnetic_order": "antiferromagnetic", "kind_of_order_is_decided_in_this_method": false}, "notes_on_the_results": {"notes": ["The gap with spin–orbit coupling is HSE06's, less the 0.02 eV that the coupling takes from the gap in r²SCAN+U on this structure.", "The remaining notes are on the crystal's structure and ground state.", "The crystal's relaxation began in space group P-31c with 18 atoms in the primitive cell, and didn't keep that symmetry.", "The magnetic order is undecided, since the lowest states are too close to rank with confidence.", "The gap depends on the order: in r²SCAN+U and on the same k-points, another state, with a net moment of 1.0 μB per formula unit, has a gap that is 0.09 eV narrower."]}, "run_times": {"this_property": ["HSE06 single point with band energies (36 atoms, 16 k-points, bands at 7 k-points, spin-polarised): 91 s on 32 vCPUs (Intel Xeon)."]}}